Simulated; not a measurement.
{"formula": "Nb2BN", "space_group": "Cmcm", "property": "Bader charges", "method": {"name": "r²SCAN, with Bader's analysis of the density", "program": "our DFT code", "known_error": "In our tests on over 100 crystals, our DFT code's and VASP's mean charges of an element differed by 0.01 e in the median, and by about 0.3 e at most, in perchlorates, where our DFT code's match a calculation with all the electrons."}, "notes": ["Sites are numbered by element in the order of the structure's list, and are given only where an element's atoms differ by 0.05 e or more.", "A Bader charge is not an oxidation state: in a salt it's usually smaller, and in an alloy it also counts how the atoms share the space.", "Our own script averages the atoms' charges, and gives any maximum of the density on a bond between two like atoms of a non-metal or metalloid to those atoms.", "Electrons between the atoms, as in an electride, count as an atom's unless the density has a maximum there."], "values": {"mean_charges_e": {"Nb": 1.39, "B": -1.02, "N": -1.75}, "charges_of_unlike_sites_e": {"Nb1": 1.18, "Nb2": 1.59}, "mean_basin_volumes_Å3": {"Nb": 12.1, "B": 9.3, "N": 10.6}}, "structure": {"cell": {"a": 3.166, "b": 17.91, "c": 3.115}, "sites": [["Nb", "4c", 0, 0.073, 0.25], ["Nb", "4c", 0, 0.3187, 0.25], ["B", "4c", 0, 0.4728, 0.25], ["N", "4c", 0, 0.1944, 0.25]], "relaxed_in": "r²SCAN", "starting_structure": "a calculated one from the Open Quantum Materials Database"}, "ground_state": {"method": "r²SCAN", "program": "our DFT code", "energy_above_hull_meV_per_atom": 33, "magnetic_order": "none"}, "run_times": {"this_property": ["Our DFT code, r²SCAN single point with Bader charges (8 atoms, 1,056 k-points): 34 s on 4 vCPUs (AMD EPYC)."]}}